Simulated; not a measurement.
{"formula": "CsLaSiSe4", "space_group": "P2_1", "property": "Bader charges", "method": {"name": "r²SCAN+rVV10, with Bader's analysis of the density", "program": "our DFT code", "known_error": "In our tests on over 100 crystals, our DFT code's and VASP's mean charges of an element differed by 0.01 e in the median, and by about 0.3 e at most, in perchlorates, where our DFT code's match a calculation with all the electrons."}, "notes": ["A Bader charge is not an oxidation state: in a salt it's usually smaller, and in an alloy it also counts how the atoms share the space.", "Our own script averages the atoms' charges, and gives any maximum of the density on a bond between two like atoms of a non-metal or metalloid to those atoms.", "The remaining notes are on the crystal's structure and ground state.", "The gap in r²SCAN+rVV10 is typically 20 to 30% too narrow, by our tests."], "structure": {"cell": {"a": 6.723, "b": 7.081, "c": 9.772, "beta": 110.01}, "sites": [["Cs", "2a", 0.2275, 0, 0.4327], ["La", "2a", 0.2698, 0.9816, 0.9534], ["Si", "2a", 0.3018, 0.5112, 0.1789], ["Se", "2a", 0.109, 0.5074, 0.3265], ["Se", "2a", 0.0996, 0.5477, 0.9403], ["Se", "2a", 0.4604, 0.2526, 0.7775], ["Se", "2a", 0.5024, 0.2448, 0.2105]], "relaxed_in": "r²SCAN+rVV10", "starting_structure": "a calculated one from the Open Quantum Materials Database"}, "values": {"mean_charges_e": {"Cs": 0.82, "La": 1.88, "Si": 2.25, "Se": -1.24}, "mean_basin_volumes_Å3": {"Cs": 39.1, "La": 22.1, "Si": 7.8, "Se": 37.3}}, "ground_state": {"method": "r²SCAN+rVV10", "program": "our DFT code", "energy_above_hull_meV_per_atom": 0, "magnetic_order": "none"}, "run_times": {"this_property": ["Our DFT code, r²SCAN+rVV10 single point with Bader charges (14 atoms, 90 k-points): 23 s on 16 vCPUs (AMD EPYC)."]}}